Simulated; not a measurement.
{"formula": "NaYTe2", "space_group": "R-3m", "property": "refractive index and optical absorption", "method": {"name": "r²SCAN with spin–orbit coupling, by independent particles, with the shift that would give HSE06's gap without the coupling, and without excitons, local fields or phonons", "program": "dft", "known_error": "In our tests it missed 15 measured gaps of compounds of Tl, Pb or Bi by 0.4 eV on average, mostly too low, and eight refractive indices were 4% too high."}, "notes": ["Each transition is smeared by 0.1 eV, which limits how well an onset is placed.", "The onsets share the error of HSE06's gap. In our tests on 150 semiconductors to which it gave 1 to 4 eV, HSE06 missed the measured gap by 0.3 eV on average, and was up to about 1 eV too narrow in ionic ones.", "The remaining notes are on the crystal's structure and ground state.", "The gap in r²SCAN+rVV10 is typically 20 to 30% too narrow, by our tests.", "With spin–orbit coupling a gap in r²SCAN+rVV10 is usually too narrow, so it needn't be nearer the real one than the gap without."], "structure": {"cell": {"a": 4.402, "c": 22.268}, "sites": [["Na", "3a", 0, 0, 0], ["Y", "3b", 0, 0, 0.5], ["Te", "6c", 0, 0, 0.2452]], "relaxed_in": "r²SCAN+rVV10", "starting_structure": "a calculated one, made by putting other elements into a structure from the Materials Project or the Crystallography Open Database and relaxing it with the learned potential PET-OMat"}, "values": {"refractive_index_at_long_wavelengths": 2.57, "electronic_permittivity": 6.59, "refractive_index_at_589_nm": 2.87, "refractive_index_at_589_nm_by_polarisation": {"across c": 2.96, "along c": 2.68}, "birefringence_at_long_wavelengths": 0.158, "birefringence_at_589_nm": 0.281, "abbe_number": null, "onset_of_direct_absorption_at_1_per_μm_eV": 2.68, "onset_above_band_gap_eV": 1.13, "onset_of_direct_absorption_at_10_per_μm_eV": 2.87, "direct_absorption_at_589_nm_per_μm": 0, "efficiency_of_an_ideal_solar_cell_0.5_μm_thick_by_direct_absorption_percent": 4.5}, "ground_state": {"method": "r²SCAN+rVV10", "program": "dft", "energy_above_hull_meV_per_atom": 0, "magnetic_order": "none"}, "notes_on_the_results": {"notes": ["Every transition is moved up by 0.47 eV, which without the coupling would make the least direct gap 2.97 eV, as in HSE06. The coupling narrows r²SCAN's least direct gap by 0.29 eV, to 2.21 eV, which the shift makes 2.68 eV. It narrows r²SCAN's band gap by 0.29 eV, and the same change turns the 1.84 eV in HSE06 into 1.56 eV.", "Some polarisation reaches 1 per μm at 2.68 eV, and at 2.82 eV all of them do, a spread of 0.14 eV. By axis, it is first reached at 2.68 eV across c and 2.82 eV along c.", "Up to 10 eV, the mean ε₂, smoothed by 0.1 eV, has peaks of 8.8 at 3.2 eV and 9.5 at 5.3 eV.", "The mean index rises by 0.3881 from 656 to 486 nm, for an Abbe number of 4.8, which doesn't count, since the crystal absorbs at or near those wavelengths.", "Sunlight (AM1.5G) offers 27.1 mA/cm² above the band gap of 1.56 eV, of which a film 500 nm thick on a mirror, with no reflection at its front, absorbs 4.1 by direct transitions. With only the radiative loss of a perfect absorber with that gap, a film's efficiency would be 4.5%. With so indirect a gap a real film also absorbs with a phonon's help, as silicon does, and could be far more efficient.", "Without the coupling, by the same functional and shift, absorption would reach 1 per μm at 2.97 eV, which is 1.13 eV above its band gap of 1.84 eV; the index at 589 nm would be 2.84; a film's efficiency would be 2.7%."]}, "run_times": {"this_property": ["r²SCAN single point, 2 runs (4 atoms): 6 s (75 k-points) and 7 s (338 k-points) on 4 vCPUs (AMD EPYC).", "r²SCAN single point with band energies, 2 runs (4 atoms, 75 k-points): 4 s (bands at 9 k-points) and 6 s (bands at 69 k-points) on 4 vCPUs (AMD EPYC).", "HSE06 single point with band energies (4 atoms, 108 k-points, bands at 2 k-points): 8 s on 16 vCPUs (AMD EPYC).", "r²SCAN+SOC single point with band energies (4 atoms, 75 k-points, with a search for the band edges over many further k-points): 4 s on 16 vCPUs (AMD EPYC).", "r²SCAN+SOC single point with independent-particle optics (4 atoms, 196 k-points, 24,500-point k-mesh for the optics, 108 bands): 6.2 min on 16 vCPUs (Intel Xeon).", "r²SCAN single point with independent-particle optics (4 atoms, 196 k-points, 24,500-point k-mesh for the optics, 54 bands): 28 s on 16 vCPUs (AMD EPYC).", "r²SCAN single point with independent-particle optics (4 atoms, 196 k-points, 54 bands, k·p interpolation between the k-points): 24 s on 4 vCPUs (AMD EPYC).", "Together these used 1.9 vCPU-hours."]}}